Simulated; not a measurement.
{"formula": "La2Te2S", "space_group": "Ibam", "property": "orbital make-up of the electronic states", "method": {"name": "r²SCAN+rVV10, with Löwdin's projections of the states", "program": "our DFT code", "known_error": "In our tests on 61 crystals, our DFT code and VASP agreed within 0.05 eV on a centre and 1 point on a share nine times in ten, but another choice of orbitals often changes a share by 10 to 60% of itself, and typically moves a centre by 0.1 eV, or by 0.3 for an early metal's d and 0.7 for a metal's p."}, "notes": ["Our DFT code projects the states on free atoms' orbitals, made orthogonal by Löwdin's method, and our own script averages over energy, so counts and shares are approximate.", "A shell's centre is the mean energy of the middle 80% of its filled states, over all its element's atoms, and its marks are the means around their 10% and 90% points. Its count includes its share of the bonds, so a formally empty shell has one too.", "Energies are from the valence-band top, and states are counted down to −12 eV, or −17 for La 5d, Te 5s, Te 5p and S 3p. A shell may have gaps between its marks, so its centre is a mean and needn't be a level. Weight in a distant band can pull a mark far out, and the centre too.", "The shares of the highest filled and the lowest empty state are means over any states that are degenerate with them. Those within 0.3 eV can differ, since a flatter band nearby can outweigh that state.", "The rest of the states lies in shells that aren't named, such as most elements' outer s, or in no orbital, as between the atoms. Most metals' empty p shells aren't projected on, so their neighbours' counts and shares take in part of that weight.", "The d shell of La is wide enough to take in part of the neighbours' states, so its weight in the filled states can be too high.", "The f shell of La is empty in the free atom, so its count is mixed in from other states, and its weight in the filled states depends much on the projection.", "r²SCAN puts the empty f levels of La too low, so their share of the lowest empty states can be too high.", "These states are calculated without spin–orbit coupling, which would split Te 5p.", "The remaining notes are on the crystal's structure and ground state.", "Without spin–orbit coupling, a narrow gap in r²SCAN+rVV10 of a compound of Sb, Te, Hg or Tl can be too wide as well as too narrow.", "With spin–orbit coupling a gap in r²SCAN+rVV10 is usually too narrow, so it needn't be nearer the real one than the gap without."], "caution": "The crystal's structure or ground state is in some doubt; see the notes after the results.", "structure": {"cell": {"a": 8.091, "b": 12.441, "c": 6.613}, "sites": [["La", "8j", 0.233, 0.1064, 0], ["Te", "8j", 0.1383, 0.3564, 0], ["S", "4a", 0, 0, 0.25]], "relaxed_in": "r²SCAN+rVV10", "starting_structure": "a calculated one from the Alexandria database"}, "values": {"filled_shells": {"La 5d": {"electrons_per_atom": 1.8, "centre_eV": null, "lower_mark_eV": null, "upper_mark_eV": -1.1}, "La 4f": {"electrons_per_atom": 0.2, "centre_eV": -1.57, "lower_mark_eV": -4.1, "upper_mark_eV": -0.6}, "Te 5s": {"electrons_per_atom": 1.7, "centre_eV": -10.24, "lower_mark_eV": -10.5, "upper_mark_eV": -10.0}, "Te 5p": {"electrons_per_atom": 4.6, "centre_eV": -1.82, "lower_mark_eV": -3.2, "upper_mark_eV": -0.8}, "S 3p": {"electrons_per_atom": 4.6, "centre_eV": -2.61, "lower_mark_eV": -3.7, "upper_mark_eV": -1.0}}, "shares_within_0.3_eV_of_the_valence_band_top_percent": {"Te 5p": 60, "S 3p": 25, "La 4f": 7, "La 5d": 6, "the rest": 2}, "shares_within_0.3_eV_of_the_conduction_band_bottom_percent": {"La 5d": 91, "La 4f": 3, "Te 5p": 2, "the rest": 4}, "shares_of_the_highest_filled_state_percent": {"Te 5p": 68, "S 3p": 22, "La 4f": 8, "La 5d": 1, "the rest": 2}, "shares_of_the_lowest_empty_state_percent": {"La 5d": 95, "La 4f": 1, "the rest": 4}}, "ground_state": {"method": "r²SCAN+rVV10", "program": "our DFT code", "energy_above_hull_meV_per_atom": 70, "magnetic_order": "none"}, "notes_on_the_results": {"notes": ["Part of La 5d lies far down, among the s bands, which pull its lower mark down to −9.7 eV, and can pull its centre too, which comes out at −3.01 eV, so neither is given as a value.", "The remaining notes are on the crystal's structure and ground state.", "Another structure of this formula, one from Alexandria in space group Cmc2_1, lies 30 meV per atom below the crystal."]}, "run_times": {"this_property": ["Our DFT code, r²SCAN+rVV10 single point with density of states (10 atoms, 5×5×5 k-mesh, 10×10×10 k-mesh for the density of states): 55 s on 16 vCPUs (Intel Xeon)."]}}